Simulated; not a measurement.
{"title": "Selective deposition: binding and first reactions of Ru(chd)(CO)₃ [tricarbonyl(1,3-cyclohexadiene)ruthenium] on amorphous MoO₃ with 4.1 OH per nm² (a model of molybdenum's native oxide)", "notation": "A star marks what is bound to the surface. ·H marks a molecule or ligand that has taken up a hydrogen. chd is 1,3-cyclohexadiene and CO is carbonyl.", "series": [{"series": "Selective deposition: Ru(chd)(CO)₃ [tricarbonyl(1,3-cyclohexadiene)ruthenium] on each surface", "what_changes": "the surface"}, {"series": "Selective deposition: each precursor on amorphous MoO₃ with 4.1 OH per nm² (a model of molybdenum's native oxide)", "what_changes": "the precursor"}], "method": {"slab": "The slab is a free film of fixed area, which a learned potential quenched from the melt, gave three split water molecules on top, and annealed. r²SCAN+rVV10 then relaxed it, and found no lower form in three anneals of 2 ps from 600 K. Its lower part is held, and its back is bare. For this record DFT relaxed all but the 43 held atoms of the slab's 105 (Mo₂₄H₆O₇₅), in a periodic cell of 13.00 by 13.00 Å at 120° (1.46 nm²) that is 35 Å high.", "dft": "Plane-wave PAW DFT, with a cutoff of 540 eV (around which the plane waves fade out), the Γ point alone, Gaussian smearing of 0.01 eV and a dipole correction. Each gas is one molecule in a box, at the same cutoff. Structures were converged on r²SCAN+rVV10's own forces, to 0.03 eV/Å unless a doubt says otherwise, by our optimiser, in which a learned potential only chooses the next point. Each energy is then a single point with a search for lower electronic states, magnetic ones included. The values in HSE06-D3(BJ), optB88-vdW and rev-vdW-DF2 are such single points on r²SCAN+rVV10's structures, and not those methods' own minima or saddles. ωB97M-V was run only where r²SCAN+rVV10 gives the slab a gap of over 1.2 eV in all the states concerned.", "search_for_poses": "Poses of the whole molecule were proposed by the learned potential PET-MAD-S 1.6.0 and another learned potential, from 240 starts and by brief heating. DFT relaxed 7 of the lowest. The bound state is the lowest that stayed whole, of those and of the reactions' own starts, and a lower one may exist.", "search_for_reactions": "The sorts of reaction were chosen by rule, from the molecule's groups and the face's sites. Each was searched with the potential PET-MAD (PET-MAD-S 1.6, learned from r²SCAN without spin), with D3(BJ) added, from many docked starts at a few sites of each kind and from the lowest poses, by climbing from half-made bonds and by driving them. A second search with a learned potential proposed further paths. DFT followed the likeliest paths of the likeliest sorts, going by their tops and by how firmly their products are held. A product is its own path's, where one was joined, and a lower one may lie at another site. A saddle has a negative curvature in DFT, and was followed down on both sides. No barrier was searched for between the gas, the bound state and a path's own start. A lower path, or another reaction altogether, may exist.", "warnings": "The optimiser's points go through the program's interface for dynamics, which can warn of a trajectory's energy whenever the search jumps to an unrelated structure. A real change of electronic state at a given structure shows against its single point, and is then listed as a doubt.", "states": "All of these are r²SCAN+rVV10's, unless a key names another method. An atom's number is its place in the cell, and a bonded neighbour is any atom within about 1.3 times the sum of the covalent radii, which at a saddle can be a mere contact. Energies count from the surface before the step, with any arriving gas far away. An imaginary wavenumber is from DFT's curvature along a direction that the optimiser's model gave, so its size is a lower limit. Atoms' moments are Hirshfeld's. A slab's gap and edges are those of the whole thin slab at its k-points, surface states and underside included, so they aren't the material's own. Where a molecule has no bound empty level, its LUMO is a state of its box. The dipole is the whole cell's, and is positive where its positive end is on top. Positions are those of the molecule and the atoms that hold it, with the vacuum along +z."}, "known_errors": ["This method's transition states missed our check against measurements: r²SCAN+rVV10 put 18 of 19, mostly of small molecules on silicon and metals, lower against the gas than experiments do, and was off by 0.38 eV on average (76% of their mean size, or 3.7 decades in a rate at 250 °C), and rev-vdW-DF2 by 0.30 eV (59%). A second check judged r²SCAN+rVV10's mean errors by pass marks that we fixed beforehand. Its measurements are mostly of small molecules, and its desorptions mostly of weakly bound ones, near 200 K. The 55 free-energy barriers to desorption from metals were 22% off, mostly too high, which passes, but is no better than guessing one value for all (rev-vdW-DF2 was 30% off, mostly too low, and misses). Without Au and Ag r²SCAN+rVV10's error is 32%, which would miss. The 31 on bare oxides and graphite were 18% off, which passes (rev-vdW-DF2 was 29% off, and misses). The 20 prefactors of desorption were 1.5 decades off, mostly too high, which only just passes, but is no better than guessing one value for all. The 16 free-energy barriers to a first reaction on metals were 26% off, mostly too low, which misses (rev-vdW-DF2 was 26% off, mostly too low, and misses). The 14 free-energy barriers to a layer's decomposition on metals were 51% off, mostly too high, which misses, and is no better than guessing one value for all (rev-vdW-DF2 was 50% off, and misses). The worst was four times too high, in a perfect layer that left its fragments no free site, and 3 more layers gave no value. The 10 chances that a precursor reacts at a collision were 4.2 decades off, too high in 8, which misses, and is no better than guessing one value for all (rev-vdW-DF2 was 4.0 decades off, too high in 8, and misses). About half of those references are our estimates from the dose that saturates a face, whereas the calculation is for its best site. The 12 chances that H₂ or CH₄ reacts at a collision with a metal were 1.6 decades off, too high in 12, which passes (rev-vdW-DF2 was 1.0 decades off, too high in 10, and passes). The 43 full layers' densities were 27% off, which misses. On metals the outcome was right for 42 of 43 molecules that react on heating, and 18 of 27 that leave whole, which misses. Another 5 of its slowest cases hadn't ended. No rate was checked for a precursor of Mo, Ru or Hf, on a native oxide, or for any precursor on a layer.", "In r²SCAN+rVV10, 39 bound states moved by 0.02 eV on average (1% of the binding), and by 0.2 eV at most. The tops of 34 fastest reactions moved by 0.11 eV (11% of the barrier): four were lower by 0.1 to 0.5 eV, and three were higher, the worst by 0.8 and 1.2 eV. Once a slower reaction's top fell by 0.5 eV, which made it the fastest. Both searches share their potentials and their rules for sites, so they can miss the same path.", "Outside the rates, energies are electronic ones, extrapolated to no smearing, with no zero-point, thermal or entropy terms and no spin–orbit coupling. They hold for this slab and coverage, and the slab's size wasn't varied for this case.", "The face is one ideal slab, without steps, defects or impurities other than any that its description names, and it carries one such molecule in each cell.", "These are calculated steps on ideal slabs, and no forecast of whether or where a film grows, even where the methods agree. A rule that we built on such steps called 22 of 50 published cases of selective deposition rightly (44%), where always saying “no selectivity” gets 25."], "doubts": ["This is one patch of 1.5 nm² of one glass, whose sites differ from each other and from other patches'. It has a hollow about 5 Å deep. All of its Mo is Mo(VI), where a real native oxide has lower oxides and the metal beneath it, which can take or give electrons.", "Some of these results are doubtful; see the notes after them."], "binding": {"value": {"quantity": "adsorption energy, which is negative where it binds. With its sign turned it's the barrier to desorption, if none lies in the way of adsorption", "eV": {"r²SCAN+rVV10": -1.12, "HSE06-D3(BJ)": -1.06, "optB88-vdW": -1.24, "rev-vdW-DF2": -0.78}, "agreement": "The slab's 4 methods with dispersion agree on the sign, and span 0.46 eV, or 41% of r²SCAN+rVV10's value."}, "held_by": "1 bond between its Ru and the face's O", "shortest_distances_Å": {"its Ru to the face's O": 2.06}, "its_most_stretched_bond": "Ru–C, by 18%", "states": {"the surface alone": {"bonded_neighbours_Å": {"O44": "Mo21 1.68", "O96": "Mo45 1.66"}, "bader_charges_e": {"O44": -0.74, "O96": -0.67}, "gap_eV": {"r²SCAN+rVV10": 2.29, "HSE06-D3(BJ)": 3.31}, "band_edges_from_the_vacuum_eV": {"r²SCAN+rVV10": {"highest_filled": -8.36, "lowest_empty": -6.07}, "HSE06-D3(BJ)": {"highest_filled": -9.15, "lowest_empty": -5.84}}, "dipole_e_Å": 0.27}, "the free molecule": {"bonded_neighbours_Å": {"Ru106": "C121 1.91, C123 1.91, C125 1.91, C110 2.19, C111 2.19, C109 2.22, C112 2.22", "H119": "C111 1.08"}, "bader_charges_e": {"Ru106": 0.85, "H119": 0.05}, "homo_lumo_gap_eV": {"r²SCAN+rVV10": 4.21, "HSE06-D3(BJ)": 5.0}}, "the bound molecule": {"bonded_neighbours_Å": {"O44": "Mo21 1.69", "O96": "Mo45 1.80, Ru106 2.06", "Ru106": "C121 1.88, C123 1.92, C125 1.93, C110 2.25, C111 2.26, O96 2.06", "H119": "C111 1.08"}, "bader_charges_e": {"O44": -0.79, "O96": -0.98, "Ru106": 1.1, "H119": 0.18, "sum over the atoms from the gas": 1.58}, "moments_muB": {"cell": 2.0, "Mo45": 1.07, "Mo37": 0.19, "Mo25": 0.12}, "gap_eV": {"r²SCAN+rVV10": 0.41, "HSE06-D3(BJ)": 0.93}, "dipole_e_Å": 1.42}}, "vibrations": {"method": "r²SCAN+rVV10, harmonic, with imaginary wavenumbers written as negative", "moving_atoms": "C9H8O5Ru", "zero_point_energy_less_the_reactants_eV": 0.04, "wavenumbers_per_cm": [3185, 3182, 3166, 3161, 3077, 3065, 2987, 2969, 2169, 2124, 2085, 1578, 1529, 1460, 1447, 1443, 1397, 1355, 1331, 1258, 1207, 1197, 1179, 1094, 1029, 1021, 1012, 980, 966, 918, 906, 883, 837, 831, 762, 747, 605, 592, 572, 570, 552, 524, 509, 468, 445, 433, 426, 417, 413, 342, 282, 266, 236, 226, 217, 177, 161, 144, 116, 113, 103, 93, 85, 70, 65, 61, 58, 40, 24]}, "positions_Å": "Mo21 2.78 1.68 13.09; O44 3.22 3.14 13.82; Mo45 6.98 4.72 14.79; O96 5.53 4.83 15.85; Ru106 4.62 5.07 17.69; C107 1.33 5.11 18.24; C108 1.71 6.60 18.36; C109 2.88 7.01 17.54; C110 3.26 6.32 16.41; C111 2.86 4.94 16.27; C112 2.16 4.33 17.28; H113 0.30 5.02 17.84; H114 1.29 4.63 19.22; H115 0.89 7.22 17.97; H116 1.83 6.91 19.40; H117 3.31 7.99 17.72; H118 3.89 6.79 15.66; H119 3.19 4.37 15.40; H120 2.03 3.26 17.26; C121 3.96 5.15 19.45; O122 3.63 5.19 20.54; C123 6.17 6.09 18.17; O124 7.08 6.71 18.44; C125 5.41 3.34 18.00; O126 5.88 2.32 18.12"}, "notes_on_the_binding": ["HSE06-D3(BJ)'s values are less sure, since the program warned of the surface alone and the bound molecule (dispersion reference change)."], "reactions": [{"sort": "loss of its CO to the gas", "equation": "Ru(chd)(CO)₃ → Ru(chd)(CO)₂* + CO", "outcome": "DFT joined no sound path from the reactants to the product. Nor did it find a saddle near the proposed top.", "doubts": ["Some of these results are doubtful; see the notes after them."], "values": [{"quantity": "barrier, from the bound molecule to the constrained top", "eV": {"r²SCAN+rVV10": 1.18, "HSE06-D3(BJ)": 1.27, "optB88-vdW": 0.95, "rev-vdW-DF2": 0.95}, "agreement": "The slab's 4 methods with dispersion span 0.32 eV, or 27% of r²SCAN+rVV10's value."}, {"quantity": "energy of the constrained top, from the reactants apart", "eV": {"HSE06-D3(BJ)": 0.21, "optB88-vdW": -0.28, "rev-vdW-DF2": 0.17}}, {"quantity": "reaction energy with the by-product in the gas, from the reactants apart", "eV": {"r²SCAN+rVV10": 0.09, "HSE06-D3(BJ)": 0.23, "optB88-vdW": -0.27, "rev-vdW-DF2": 0.07}, "agreement": "The slab's 4 methods with dispersion disagree on the sign, and span 0.50 eV, about a value near zero."}], "notes": ["HSE06-D3(BJ)'s values are less sure, since the program warned of the surface before the step, the surface after the step and the constrained top (dispersion reference change).", "In HSE06-D3(BJ) the atoms' moments differ much from r²SCAN+rVV10's in the surface after the step."], "states": [{"state": "the constrained top", "lengths_Å": {"Ru106–O96": 2.08, "Ru106–C123": 3.07}, "bonded_neighbours_Å": {"O96": "Mo45 1.75, Ru106 2.08", "Ru106": "C125 1.88, C121 1.88, C111 2.17, C110 2.23, C112 2.23, C109 2.41, O96 2.08", "C123": "O124 1.13"}, "bader_charges_e": {"O96": -0.9, "Ru106": 0.96, "C123": 1.18}, "moments_muB": {"cell": 0.0, "Ru106": -0.32, "Mo45": 0.28}, "gap_eV": {"r²SCAN+rVV10": 0.34, "HSE06-D3(BJ)": 1.08}, "dipole_e_Å": 0.75}, {"state": "the surface after the step", "is": "a minimum", "lengths_Å": {"Ru106–O96": 1.98}, "bonded_neighbours_Å": {"O96": "Mo45 1.75, Ru106 1.98", "Ru106": "C121 1.89, C125 1.90, C111 2.17, C112 2.21, C110 2.21, C109 2.31, O96 1.98"}, "bader_charges_e": {"O96": -0.87, "Ru106": 0.98}, "gap_eV": {"r²SCAN+rVV10": 0.39, "HSE06-D3(BJ)": 1.07}, "band_edges_from_the_vacuum_eV": {"r²SCAN+rVV10": {"highest_filled": -5.74, "lowest_empty": -5.35}, "HSE06-D3(BJ)": {"highest_filled": -6.09, "lowest_empty": -5.03}}, "dipole_e_Å": 0.69}], "positions_Å": {"the constrained top": "Mo45 6.90 4.70 14.85; O96 5.54 5.00 15.92; Ru106 4.48 4.91 17.71; C107 1.66 4.83 19.04; C108 1.65 6.19 18.32; C109 2.54 6.21 17.11; C110 2.73 5.06 16.34; C111 2.76 3.80 17.01; C112 2.64 3.87 18.42; H113 0.68 4.36 18.98; H114 1.87 4.96 20.10; H115 0.64 6.44 17.96; H116 1.92 7.00 18.99; H117 2.73 7.17 16.65; H118 3.04 5.11 15.31; H119 2.96 2.88 16.47; H120 2.83 2.96 18.98; C121 4.42 5.88 19.32; O122 4.31 6.42 20.33; C123 6.92 6.74 18.07; O124 7.12 7.49 18.89; C125 5.70 3.67 18.43; O126 6.41 2.90 18.89", "the surface after the step": "Mo45 6.90 4.70 14.84; O96 5.52 4.82 15.90; Ru106 4.55 4.88 17.63; C107 2.42 6.13 19.50; C108 2.42 7.06 18.27; C109 2.86 6.33 17.02; C110 2.50 4.99 16.80; C111 2.53 4.13 17.94; C112 2.95 4.76 19.15; H113 1.40 6.01 19.90; H114 3.01 6.57 20.30; H115 1.41 7.45 18.08; H116 3.06 7.93 18.43; H117 3.06 6.95 16.16; H118 2.37 4.58 15.81; H119 2.36 3.07 17.85; H120 3.14 4.11 20.00; C121 5.43 6.19 18.66; O122 5.90 6.97 19.35; C125 5.56 3.47 18.41; O126 6.15 2.65 18.94"}, "notes_on_the_results": {"doubts": ["Its top is no saddle, but a structure on the way that stands in for one, so it's rough."]}}, {"sort": "addition of the face's O–H to its chd ligand and its Ru", "equation": "O–H* + Ru(chd)(CO)₃ → O–Ru(CO)₃(chd·H)*", "reacting_bonds": {"where_the_path's_search_began": "at an OH bonded to one Mo, with that group's own hydrogen", "bonds_to_form": ["H98–C109", "Ru106–O97"], "bonds_to_break": ["O97–H98"], "bonds_free_to_break_or_stay": ["Ru106–C109"]}, "outcome": "Two saddles were found on the path.", "values": [{"quantity": "barrier, from the bound molecule to the highest saddle", "eV": {"HSE06-D3(BJ)": 0.91, "optB88-vdW": 1.08, "rev-vdW-DF2": 0.87}}, {"quantity": "energy of the highest saddle, from the reactants apart", "eV": {"HSE06-D3(BJ)": -0.15, "optB88-vdW": -0.15, "rev-vdW-DF2": 0.09}}, {"quantity": "reaction energy with all the products on the surface, from the reactants apart", "eV": {"r²SCAN+rVV10": -1.13, "HSE06-D3(BJ)": -1.14, "optB88-vdW": -1.22, "rev-vdW-DF2": -0.87}, "agreement": "The slab's 4 methods with dispersion agree on the sign, and span 0.35 eV, or 31% of r²SCAN+rVV10's value."}], "notes": ["HSE06-D3(BJ)'s values are less sure, since the program warned of the surface before the step, the path's start, saddle 1, intermediate 1, saddle 2 and the path's end (dispersion reference change)."], "states": [{"state": "saddle 1", "is": "a saddle", "lengths_Å": {"H98–C109": 1.45, "Ru106–O97": 3.23, "O97–H98": 1.26, "Ru106–C109": 2.33}, "angles_deg": {"O97–H98–C109": 143, "Ru106–C109–H98": 66, "H98–O97–Ru106": 26, "C109–Ru106–O97": 52}, "imaginary_wavenumber_per_cm": 1148, "bonded_neighbours_Å": {"O97": "H98 1.26, Mo73 1.75", "H98": "O97 1.26", "Ru106": "C125 1.88, C123 1.93, C121 1.95, C110 2.15, C111 2.19, C112 2.25, C109 2.33", "C109": "H117 1.09, C110 1.47, C108 1.53, Ru106 2.33"}, "bader_charges_e": {"O97": -0.95, "H98": 0.4, "Ru106": 0.9, "C109": -0.24, "sum over the atoms from the gas": 0.43}, "gap_eV": {"r²SCAN+rVV10": 1.87, "HSE06-D3(BJ)": 2.51}, "dipole_e_Å": 1.59}, {"state": "the path's end", "is": "a minimum", "energy_eV": -1.13, "lengths_Å": {"H98–C109": 1.09, "Ru106–O97": 2.11, "O97–H98": 2.21, "Ru106–C109": 3.15}, "bonded_neighbours_Å": {"O97": "Mo73 1.75, Ru106 2.11", "H98": "C109 1.09", "Ru106": "C125 1.85, C123 1.94, C121 1.95, C111 2.22, C112 2.30, C110 2.32, O97 2.11", "C109": "H98 1.09, H117 1.09, C110 1.51, C108 1.53"}, "bader_charges_e": {"O97": -0.94, "H98": 0.05, "Ru106": 1.04, "sum over the atoms from the gas": 0.78}, "gap_eV": {"r²SCAN+rVV10": 1.77, "HSE06-D3(BJ)": 2.38}, "dipole_e_Å": 1.35}]}, {"sort": "scission of one of its C–H bonds", "equation": "Ru(chd)(CO)₃ → C₉H₇O₃Ru* + H*, by C–H scission", "reacting_bonds": {"where_the_product's_search_began": "at a C bonded to two C and two H, with the molecule's H brought to an OH bonded to one Mo, and its C to an O atom bonded to one Mo", "bonds_to_form": ["H113–O8", "C107–O43"], "bonds_to_break": ["C107–H113"]}, "outcome": "No path for this step was found, so the barrier is unknown. The search ended thus: “The search hadn't ended after 540 DFT calculations.” The product is the lowest that a separate search with the potential found, relaxed by DFT.", "values": [{"quantity": "reaction energy with all the products on the surface, from the reactants apart", "eV": {"r²SCAN+rVV10": -0.69, "HSE06-D3(BJ)": -0.99, "optB88-vdW": -0.62, "rev-vdW-DF2": -0.31}, "agreement": "The slab's 4 methods with dispersion agree on the sign, and span 0.68 eV, or 99% of r²SCAN+rVV10's value."}], "notes": ["HSE06-D3(BJ)'s values are less sure, since the program warned of the surface before the step and the surface after the step (dispersion reference change)."], "states": [{"state": "the surface after the step", "is": "a minimum", "energy_eV": -0.69, "lengths_Å": {"C107–O43": 1.56, "C107–H113": 2.62}, "bonded_neighbours_Å": {"O8": "H113 1.00, H105 1.01, Mo13 2.10", "O43": "C107 1.56, Mo77 1.84", "C107": "H114 1.08, C112 1.48, C108 1.53, O43 1.56", "H113": "O8 1.00"}, "bader_charges_e": {"O8": -1.24, "O43": -1.02, "C107": 0.32, "H113": 0.65, "sum over the atoms from the gas": 1.35}, "moments_muB": {"cell": 0.0, "Mo45": 0.67, "Mo21": -0.33, "Mo57": -0.31}, "gap_eV": {"r²SCAN+rVV10": 0.17, "HSE06-D3(BJ)": 0.71}, "band_edges_from_the_vacuum_eV": {"r²SCAN+rVV10": {"highest_filled": -5.38, "lowest_empty": -5.21}, "HSE06-D3(BJ)": {"highest_filled": -5.71, "lowest_empty": -5.0}}, "dipole_e_Å": 0.74}]}], "rates": {"about": "Rates are by transition-state theory, from each named method's energies on r²SCAN+rVV10's structures, with a value for each temperature. The spread is the range of the methods' logarithms. rev-vdW-DF2 and optB88-vdW are close kin, so their agreement shows little. Gases are ideal, with their translation, rigid rotation, symmetry number and spin. Calculated vibrations are r²SCAN+rVV10's harmonic ones, of the whole molecule and of the surface's light atoms that it engages. A small imaginary one counts as real, and any under 50 cm⁻¹ is raised to that. Estimated vibrations come from a rule of ours, which turns a gas's rigid motions into soft vibrations and is fitted to calculated ones, so their prefactors are only typical ones. On 919 calculated states, most of them outside that fit, it misses the free energy's thermal part by 12% on average (about 13-fold in a rate at 280 °C), and by far more with bulky ligands, so it's shifted to match a like calculated state where there is one. Every site is taken to cover 0.2 nm², to match the calculated one, to ignore its neighbours and to trap each molecule that strikes it while it's empty. Desorption follows from that by detailed balance. “At once” marks a constant over kT/h, about 10¹³ s⁻¹, where this theory fails and no spread is given. A reaction's rate is how fast an unreacted site is converted for good, if that were its only reaction. A product can fall back until its by-product leaves, or until a further step uses it up, which is assumed to take a second. Only the time that a site spends unreacted is counted, so a rate can exceed that step's. The rate includes the wait for a molecule, so it can't exceed the collisions, and methods that all reach that limit may still differ on the barrier. Tunnelling, other conformers and a weakly bound molecule's free gliding are left out, so the spread isn't the whole error. These are single steps on an ideal face, and not rates of growth.", "celsius": [150, 250, 350, 450], "gas_pressure_Pa": 10, "log10_collisions_with_a_site_per_second": [4.2, 4.2, 4.1, 4.1], "the_whole_molecule": {"vibrations": "calculated", "entropy_of_adsorption_J_per_mol_K_at_250_C_and_1_bar": -190, "desorption": {"log10_prefactor_per_second_at_250_C": 17.8, "arrhenius_activation_energy_eV_at_250_C": {"r²SCAN+rVV10": 0.98, "rev-vdW-DF2": 0.65, "optB88-vdW": 1.1, "HSE06-D3(BJ)": 0.92}, "log10_rate_constant_per_second": {"r²SCAN+rVV10": [6.1, 8.4, 9.9, 10.9], "rev-vdW-DF2": [10.1, 11.6, 12.6, "at once"], "optB88-vdW": [4.7, 7.3, 8.9, 10.1], "HSE06-D3(BJ)": [6.8, 8.9, 10.3, 11.3], "spread": [5.4, 4.3, 3.7, null]}}, "log10_share_of_sites_taken_if_it_did_not_react": {"r²SCAN+rVV10": [-1.9, -4.2, -5.8, -6.9], "rev-vdW-DF2": [-5.9, -7.5, -8.5, -9.2], "optB88-vdW": [-0.6, -3.1, -4.8, -6.1], "HSE06-D3(BJ)": [-2.6, -4.8, -6.2, -7.3], "spread": [5.3, 4.4, 3.7, 3.1]}}, "reactions": [{"equation": "Ru(chd)(CO)₃ → Ru(chd)(CO)₂* + CO", "note": "A constrained structure stands in for its transition state, so its rate is rough.", "vibrations": "calculated and estimated", "over_its_transition_state_from_the_bound_molecule": {"log10_prefactor_per_second_at_250_C": 12.3, "arrhenius_activation_energy_eV_at_250_C": {"r²SCAN+rVV10": 1.11, "rev-vdW-DF2": 0.88, "optB88-vdW": 0.89, "HSE06-D3(BJ)": 1.2}, "log10_rate_constant_per_second": {"r²SCAN+rVV10": [1.5], "rev-vdW-DF2": [1.8, 3.8, 5.1, 6.1], "optB88-vdW": [1.7, 3.7, 5.1, 6.1], "HSE06-D3(BJ)": [-2.0, 0.7, 2.5, 3.9]}}, "log10_chance_that_a_colliding_molecule_reacts_before_it_leaves": {"r²SCAN+rVV10": [-7.1, -6.8, -6.6, -6.4], "rev-vdW-DF2": [-8.4, -7.9, -7.5, -7.2], "optB88-vdW": [-3.0, -3.5, -3.8, -4.0], "HSE06-D3(BJ)": [-8.8, -8.2, -7.8, -7.4], "spread": [4.0, 3.4]}, "log10_rate_per_site_per_second_if_it_were_the_only_reaction": {"r²SCAN+rVV10": [-2.7, -2.5, -2.4], "rev-vdW-DF2": [-4.2, -3.7, -3.4, -3.1], "optB88-vdW": [0.6, 0.3, 0.0], "HSE06-D3(BJ)": [-4.6, -4.1, -3.7, -3.4]}}, {"equation": "O–H* + Ru(chd)(CO)₃ → O–Ru(CO)₃(chd·H)*", "note": "By r²SCAN+rVV10 at 150 °C its product mostly falls back, so its rate rests on the assumed further step, and would be higher if that is quicker.", "vibrations": "calculated and estimated", "over_its_transition_state_from_the_bound_molecule": {"log10_prefactor_per_second_at_250_C": 12.3, "arrhenius_activation_energy_eV_at_250_C": {"r²SCAN+rVV10": 0.93, "rev-vdW-DF2": 0.75, "optB88-vdW": 0.96, "HSE06-D3(BJ)": 0.79}, "log10_rate_constant_per_second": {"rev-vdW-DF2": [5.0, 6.2, 7.0], "optB88-vdW": [3.0, 5.6], "HSE06-D3(BJ)": [2.8, 4.6, 5.9, 6.7]}}, "log10_reverse_rate_constant_per_second": {"rev-vdW-DF2": [1.8, 3.9, 5.4, 6.5], "HSE06-D3(BJ)": [1.4, 3.6, 5.2, 6.3]}, "log10_rate_of_first_reaching_its_product_per_site_per_second": {"rev-vdW-DF2": [-2.6, -2.4, -2.3, -2.2], "optB88-vdW": [0.2, -0.1, -0.3], "HSE06-D3(BJ)": [0.2, -0.1, -0.4]}, "log10_rate_per_site_per_second_if_it_were_the_only_reaction": {"r²SCAN+rVV10": [-1.4, -3.9, -5.6, -6.8], "rev-vdW-DF2": [-4.4, -6.4, -7.7, -8.7], "optB88-vdW": [-0.4, -3.0, -4.8, -6.2], "HSE06-D3(BJ)": [-1.2, -3.8, -5.5, -6.8], "spread": [4.0, 3.4, 2.5]}}, {"equation": "Ru(chd)(CO)₃ → C₉H₇O₃Ru* + H*, by C–H scission", "note": "No path was found, so it has no rate."}]}, "notes_on_the_results": {"doubts": ["D3's coefficients for Mo switch near these structures, by a step of about 0.18 eV for each such atom, so HSE06-D3(BJ)'s values are less sure."]}, "run_times": ["placing of the adsorbate's starts, by geometry alone: 5 s on 4 vCPUs (Intel Xeon).", "relaxations with a learned potential, and not DFT, 2 runs (126 atoms): 3 to 54 s each on one shared H100.", "anneals by molecular dynamics, and relaxations with a learned potential, and not DFT, 4 runs (124 to 126 atoms): 25 to 44 s each on one shared H100.", "search for poses with the learned potential PET-MAD-S 1.6.0 and D3 (126 atoms): 1,063 s on 16 vCPUs (Intel Xeon).", "r²SCAN+rVV10 relaxation, with the learned potential PET-MAD choosing the steps, 24 runs (105 to 126 atoms): 106 to 8,742 s each on 16 vCPUs (AMD EPYC, Intel Xeon).", "r²SCAN+rVV10 single point, with a search for lower electronic states, 23 runs (105 to 126 atoms): 164 to 1,064 s each on 16 vCPUs (AMD EPYC, Intel Xeon).", "r²SCAN+rVV10 relaxation of a molecule in the DFT code, with the learned potential PET-MAD choosing the steps, 2 runs (2 to 21 atoms): 10 to 39 s each on 8 vCPUs (AMD EPYC).", "r²SCAN+rVV10 single point of a molecule in the DFT code, with a search for lower electronic states, 2 runs (2 to 21 atoms): 21 to 40 s each on 8 vCPUs (AMD EPYC).", "search for the step's paths with the learned potential PET-MAD and D3(BJ), 3 runs (126 atoms): 3,185 to 3,618 s each on 32 vCPUs (AMD EPYC, Intel Xeon).", "first guesses at the step's saddles with the learned potential PET-MAD and D3(BJ), 3 runs (126 atoms): 353 to 403 s each on 16 vCPUs (AMD EPYC, Intel Xeon).", "searches for saddles and their ends with a learned potential, and not DFT, 9 runs (126 atoms): 22 to 417 s each on one shared H100.", "turning groups about their bonds, with no energies, 3 runs: 2 s each on 4 vCPUs (AMD EPYC).", "checks of the proposed structures with the learned potential PET-MAD and D3(BJ), 3 runs (126 atoms): 335 to 456 s each on 8 vCPUs (AMD EPYC, Intel Xeon).", "r²SCAN+rVV10 search for saddles and their ends in the DFT code, with the learned potential PET-MAD choosing the steps, 3 runs (126 atoms): 5,329 to 9,579 s each on 32 vCPUs (AMD EPYC, Intel Xeon).", "search for the lowest product with the learned potential PET-MAD and D3(BJ), 2 runs (126 atoms): 526 to 712 s each on 16 vCPUs (AMD EPYC, Intel Xeon).", "r²SCAN+rVV10 search near a path's top in the DFT code, with the learned potential PET-MAD choosing the steps, 4 runs (126 atoms): 185 to 592 s each on 16 vCPUs (AMD EPYC).", "rev-vdW-DF2 single point, with a search for lower electronic states, 6 runs (105 to 126 atoms): 91 to 509 s each on 16 vCPUs (AMD EPYC, Intel Xeon).", "optB88-vdW single point, with a search for lower electronic states, 6 runs (105 to 126 atoms): 89 to 422 s each on 16 vCPUs (AMD EPYC, Intel Xeon).", "HSE06-D3(BJ) single point, with a search for lower electronic states, 5 runs (124 to 126 atoms): 755 to 2,385 s each on 16 vCPUs (AMD EPYC, Intel Xeon).", "rev-vdW-DF2 single point of a molecule in the DFT code, with a search for lower electronic states, 2 runs (2 to 21 atoms): 17 to 34 s each on 8 vCPUs (AMD EPYC).", "optB88-vdW single point of a molecule in the DFT code, with a search for lower electronic states, 2 runs (2 to 21 atoms): 17 to 30 s each on 8 vCPUs (AMD EPYC).", "HSE06-D3(BJ) single point of a molecule in the DFT code, with a search for lower electronic states (21 atoms): 9 s on one H200.", "HSE06-D3(BJ) single point of a molecule in the DFT code, with a search for lower electronic states (2 atoms): 17 s on 8 vCPUs (AMD EPYC).", "HSE06-D3(BJ) single point, with a search for lower electronic states (105 atoms): 27 s on one H200.", "rev-vdW-DF2 single points on 5 structures in the DFT code, with a search for lower electronic states (126 atoms): 739 s on 16 vCPUs (Intel Xeon).", "optB88-vdW single points on 5 structures in the DFT code, with a search for lower electronic states (126 atoms): 397 s on 16 vCPUs (Intel Xeon).", "HSE06-D3(BJ) single points on 5 structures in the DFT code, with a search for lower electronic states (126 atoms): 4,988 s on 16 vCPUs (Intel Xeon).", "r²SCAN+rVV10 force constants by finite differences in the DFT code, 16 runs (105 to 126 atoms): 175 to 2,401 s each on 16 vCPUs (AMD EPYC, Intel Xeon).", "r²SCAN+rVV10 force constants by finite differences in the DFT code, 2 runs (2 to 21 atoms): 37 to 882 s each on 8 vCPUs (AMD EPYC)."]}